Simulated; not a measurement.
{"material": "amorphous Si₇₁Al₁₆B₁₃ oxynitride with 33% N", "family": "silicate glasses and oxynitrides", "design": {"base": "Si", "second": "B", "second_percent": 13, "third": "Al", "third_percent": 16, "fourth": null, "fourth_percent": 0, "nitrogen": 33}, "nominal_atomic_percent": {"Al": 6.17, "B": 5.01, "N": 20.27, "O": 41.15, "Si": 27.39}, "method": "One cell of this glass, which learned potentials quenched from the melt and DFT then relaxed. One cell's values scatter about the glass's. Springs kept the hot anions from pairing. So fast a quench leaves more disorder than a real glass has, and the composition may really crystallise or unmix. VASP then calculated the cells in r²SCAN+rVV10 at one k-point, without spin. A cell counts as relaxed if no force is over 0.15 eV/Å. A learned potential proposes how the ions follow a strain or a field, and directions in which it slides are pinned. That can leave one cell's modulus a fifth too high. The moduli are Voigt's averages, an upper bound. Neighbours are counted within 1.32 times the cation's usual distance to its three nearest anions, and their means are over the cations. The mean bond length averages each kind of bond's median. The formation energy is from the elements' crystals and molecules, whose runs had their own cutoff and k-meshes, with no correction. The electrons' responses are plain r²SCAN's. The spectrum is of independent electrons on a finer mesh, with the empty bands raised by HSE06's shift. Tauc's line is fitted where α is 30,000 to 200,000 per cm, and no gap is given where it ends well below the cells' lowest transitions. The index is at 633 nm, from ε∞ in a finite field, with that spectrum's dispersion.", "check_against_measurements": {"summary": "Against measurements on dense films and bulk glasses of oxides and oxynitrides, this method's mean error, and its root-mean-square error in a change, were: density 1% low and 5% (45 cases); Young's modulus 18% low and 21% (29 cases); index 1% high and 3% (34 cases); dielectric constant κ 3% low and 37% (76 cases); Tauc gap 13% low and 23% (31 cases, and 1 with no value). Over amorphous materials of all sorts, they were 1% high and 2% for 50 bond lengths, and 1% high and 13% for 53 coordination numbers. No formation energy or thermal conductivity was compared.", "properties": {"density": {"bar": "met", "least_change_taken_as_resolved": "12%"}, "Young's modulus": {"bar": "missed, with an error in a change of 21% (23% among films), against a bar of 11% and 64% for predicting no change", "least_change_taken_as_resolved": "26%"}, "refractive index": {"bar": "missed, with an error in a change of 4.1% among films, against a bar of 3.5% and 19% for predicting no change", "least_change_taken_as_resolved": "7%"}, "dielectric constant κ": {"bar": "missed, with an error in a change of 37% (45% among films), against a bar of 15% and 90% for predicting no change", "least_change_taken_as_resolved": "57%"}, "Tauc gap": {"bar": "missed, with an error in a change of 23%, against a bar of 9% and 39% for predicting no change", "least_change_taken_as_resolved": "26%"}, "mean bond length": {"bar": "missed, with an error in a change of 2.7% among films, against a bar of 2% and 22% for predicting no change", "least_change_taken_as_resolved": "4%"}, "mean coordination number": {"bar": "missed, with an error in a change of 13% (15% among films), against a bar of 10% and 69% for predicting no change", "least_change_taken_as_resolved": "17%"}}}, "caution": "Some of these results are doubtful; see the notes after them.", "atoms_in_the_cell": {"Al": 6, "B": 5, "N": 19, "O": 40, "Si": 26}, "density_g_per_cm3": 2.54, "youngs_modulus_gpa": 111.778, "mean_coordination": 3.865, "mean_bond_length_angstrom": 1.661, "formation_energy_ev_per_atom": -2.237, "static_dielectric_constant": 5.718, "refractive_index": 1.667, "tauc_gap_ev": 5.401, "bulk_modulus_gpa": 72.056, "shear_modulus_gpa": 45.019, "electronic_dielectric_constant": 2.729, "hse06_gap_between_levels_at_gamma_ev": 4.839, "failures": [], "structure_from_the_learned_potential": {"cubic_cell_side_angstrom": 10.666, "positions_angstrom": {"Al": [[2.076, 1.17, 9.432], [0.68, 3.197, 2.088], [5.034, 5.028, 3.581], [7.18, 5.761, 8.626], [8.963, 7.73, 0.031], [9.194, 4.696, 10.513]], "B": [[8.8, 5.527, 4.749], [4.323, 3.751, 5.838], [0.538, 6.477, 4.882], [4.636, 8.53, 0.131], [5.092, 7.884, 3.968]], "N": [[1.952, 3.797, 0.944], [7.214, 10.056, 6.226], [0.695, 7.675, 5.659], [4.025, 9.408, 0.777], [3.337, 0.459, 8.187], [10.088, 10.164, 6.116], [3.741, 4.363, 4.699], [8.22, 2.395, 2.725], [4.141, 10.405, 5.751], [1.857, 2.946, 8.819], [0.242, 0.366, 8.978], [3.587, 2.727, 6.598], [3.639, 8.153, 3.977], [10.012, 5.841, 5.474], [8.081, 0.83, 8.654], [6.047, 1.102, 4.182], [2.488, 5.708, 10.062], [0.155, 7.511, 0.123], [1.588, 5.963, 4.081]], "O": [[1.243, 3.337, 3.708], [6.432, 2.431, 10.48], [9.803, 4.135, 1.456], [0.039, 1.594, 1.906], [5.882, 8.999, 4.142], [8.606, 8.586, 4.395], [1.396, 9.831, 1.185], [8.456, 6.229, 9.862], [5.593, 6.665, 3.764], [2.741, 1.109, 0.343], [0.419, 6.802, 8.165], [0.165, 4.937, 9.787], [8.778, 0.984, 0.286], [6.05, 9.649, 8.571], [5.233, 7.672, 10.02], [10.521, 8.419, 2.717], [6.382, 7.07, 7.8], [7.574, 5.565, 5.328], [3.955, 8.343, 7.736], [6.0, 4.912, 9.536], [8.926, 7.943, 6.958], [6.323, 3.851, 3.358], [5.828, 1.327, 7.356], [1.659, 9.956, 4.404], [5.572, 4.105, 6.257], [7.413, 4.545, 1.052], [3.635, 5.72, 2.378], [2.08, 7.458, 1.878], [1.654, 9.702, 6.962], [7.846, 4.54, 7.599], [8.873, 9.194, 9.791], [8.8, 10.426, 2.596], [1.505, 4.204, 6.207], [4.642, 4.179, 0.868], [8.249, 8.002, 1.623], [8.858, 5.159, 3.43], [1.026, 1.642, 6.659], [8.8, 3.264, 9.679], [7.724, 2.933, 5.374], [3.374, 0.142, 2.86]], "Si": [[5.985, 10.381, 4.995], [5.445, 8.15, 8.444], [2.722, 6.895, 3.214], [9.178, 1.193, 1.996], [8.946, 8.824, 2.814], [3.309, 9.734, 7.247], [8.354, 4.066, 2.354], [0.795, 9.287, 5.548], [3.268, 9.868, 4.162], [0.917, 6.473, 9.711], [7.87, 2.021, 9.865], [1.948, 2.94, 7.111], [9.335, 0.012, 9.565], [6.076, 4.017, 0.148], [8.637, 9.191, 5.909], [6.975, 2.415, 3.974], [0.371, 0.324, 7.3], [7.187, 4.235, 6.19], [0.84, 8.346, 1.424], [2.901, 10.508, 1.301], [1.628, 4.119, 9.973], [6.853, 0.118, 7.732], [10.233, 6.985, 6.786], [2.028, 4.367, 4.63], [4.257, 1.273, 7.006], [3.19, 4.964, 0.91]]}}, "structure_relaxed_by_dft": {"cubic_cell_side_angstrom": 10.659, "positions_angstrom": {"Al": [[2.072, 1.173, 9.424], [0.698, 3.174, 2.084], [5.028, 5.03, 3.579], [7.184, 5.765, 8.606], [8.956, 7.715, 0.034], [9.188, 4.681, 10.495]], "B": [[8.794, 5.519, 4.735], [4.315, 3.756, 5.845], [0.537, 6.471, 4.871], [4.646, 8.544, 0.154], [5.094, 7.887, 3.959]], "N": [[1.958, 3.792, 0.94], [7.195, 10.04, 6.228], [0.695, 7.67, 5.65], [4.078, 9.446, 0.815], [3.328, 0.458, 8.185], [10.064, 10.154, 6.12], [3.737, 4.377, 4.708], [8.213, 2.387, 2.722], [4.129, 10.396, 5.748], [1.846, 2.943, 8.806], [0.245, 0.371, 8.977], [3.573, 2.726, 6.592], [3.642, 8.165, 3.969], [9.997, 5.835, 5.463], [8.078, 0.813, 8.652], [6.013, 1.115, 4.199], [2.484, 5.71, 10.062], [0.158, 7.501, 0.125], [1.585, 5.964, 4.064]], "O": [[1.244, 3.329, 3.707], [6.427, 2.418, 10.48], [9.817, 4.108, 1.439], [0.046, 1.575, 1.913], [5.889, 9.001, 4.134], [8.607, 8.566, 4.397], [1.418, 9.817, 1.166], [8.454, 6.219, 9.849], [5.588, 6.665, 3.751], [2.742, 1.125, 0.343], [0.426, 6.803, 8.151], [0.162, 4.932, 9.766], [8.781, 0.985, 0.291], [6.037, 9.635, 8.579], [5.204, 7.664, 10.023], [10.526, 8.411, 2.714], [6.359, 7.062, 7.794], [7.557, 5.56, 5.3], [3.933, 8.336, 7.738], [6.021, 4.898, 9.517], [8.911, 7.928, 6.968], [6.292, 3.837, 3.348], [5.818, 1.331, 7.369], [1.645, 9.955, 4.408], [5.568, 4.1, 6.275], [7.427, 4.533, 1.043], [3.636, 5.708, 2.38], [2.106, 7.457, 1.862], [1.641, 9.692, 6.967], [7.865, 4.557, 7.577], [8.868, 9.184, 9.799], [8.799, 10.404, 2.595], [1.498, 4.219, 6.203], [4.649, 4.182, 0.857], [8.247, 7.973, 1.628], [8.855, 5.162, 3.407], [1.012, 1.644, 6.648], [8.798, 3.249, 9.658], [7.718, 2.935, 5.359], [3.356, 0.176, 2.871]], "Si": [[5.98, 10.375, 4.993], [5.421, 8.139, 8.446], [2.728, 6.897, 3.21], [9.173, 1.181, 1.999], [8.944, 8.801, 2.816], [3.297, 9.732, 7.241], [8.374, 4.052, 2.344], [0.782, 9.282, 5.551], [3.254, 9.876, 4.162], [0.921, 6.472, 9.697], [7.862, 2.009, 9.855], [1.928, 2.946, 7.099], [9.336, 0.007, 9.568], [6.083, 4.008, 0.145], [8.618, 9.173, 5.91], [6.958, 2.416, 3.963], [0.348, 0.335, 7.296], [7.18, 4.237, 6.176], [0.853, 8.335, 1.419], [2.912, 10.52, 1.305], [1.631, 4.118, 9.96], [6.841, 0.113, 7.736], [10.221, 6.974, 6.776], [2.023, 4.372, 4.624], [4.25, 1.279, 7.013], [3.196, 4.96, 0.906]]}}, "notes_on_the_results": {"known_limit": "Over the 6 cells of amorphous Si₇₁Al₁₆B₁₃ oxynitride with 33% N, 4 of the 30 B atoms have only two neighbours. The learned potential's fast quench often leaves such atoms, so boron's coordination here, and the properties that depend on it, needn't be a real glass's."}, "run_times": ["melt and quench on the learned potential PET-MAD-S 1.6 (with VASP's single points, to correct its pressure), 6 runs (96 to 101 atoms): 3,994 to 7,881 s each on 4 vCPUs (AMD EPYC, Intel Xeon).", "r²SCAN+rVV10 relaxation in VASP, 6 runs (96 to 101 atoms): 252 to 563 s each on 16 vCPUs (AMD EPYC).", "r²SCAN response to a field in VASP, 4 runs (96 to 101 atoms): 534 to 1,201 s each on 16 vCPUs (AMD EPYC, Intel Xeon).", "r²SCAN+rVV10 force constants in VASP, 4 runs (96 to 101 atoms): 509 to 1,004 s each on 16 vCPUs (AMD EPYC).", "r²SCAN+rVV10 elastic constants in VASP, 6 runs (96 to 101 atoms): 717 to 1,686 s each on 16 vCPUs (AMD EPYC, Intel Xeon).", "HSE06 levels in VASP, 4 runs (96 to 101 atoms): 95 to 133 s each on 16 vCPUs (AMD EPYC, Intel Xeon).", "r²SCAN optical spectrum in VASP, 4 runs (96 to 101 atoms): 408 to 661 s each on 16 vCPUs (AMD EPYC)."]}